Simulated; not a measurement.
{"formula": "Tl2PuTe3", "space_group": "C2/m", "property": "orbital make-up of the electronic states", "method": {"name": "r²SCAN+rVV10, with Löwdin's projections of the states", "program": "our DFT code", "known_error": "In our tests on 61 crystals, our DFT code and VASP agreed within 0.05 eV on a centre and 1 point on a share nine times in ten, but another choice of orbitals often changes a share by 10 to 60% of itself, and typically moves a centre by 0.1 eV, or by 0.3 for an early metal's d and 0.7 for a metal's p."}, "notes": ["Our DFT code projects the states on free atoms' orbitals, made orthogonal by Löwdin's method, and our own script averages over energy, so counts and shares are approximate.", "A shell's centre is the mean energy of the middle 80% of its filled states, over all its element's atoms, and its marks are the means around their 10% and 90% points. Its count includes its share of the bonds, so a formally empty shell has one too.", "Energies are from the Fermi level, and states are counted down to −12 eV, or −17 for Tl 6s, Tl 6p, Pu 6d, Te 5s and Te 5p. A shell may have gaps between its marks, so its centre is a mean and needn't be a level. Weight in a distant band can pull a mark far out, and the centre too.", "In reality the 5f states of Pu are much changed by spin–orbit coupling and by correlation, which are left out, so their figures are only a rough guide.", "Densities of states are of both spins, and are converged to about 5%, except beside narrow peaks and in dips. Those at the Fermi level are averaged over about 0.1 eV, so beside a steep edge they take in its tail.", "The rest of the states lies in shells that aren't named, such as most elements' outer s, or in no orbital, as between the atoms. Most metals' empty p shells aren't projected on, so their neighbours' counts and shares take in part of that weight.", "The d shell of Pu is wide enough to take in part of the neighbours' states, so its weight in the filled states and at the Fermi level can be too high.", "These states are calculated without spin–orbit coupling, which would split Te 5p and Tl 6p.", "The remaining notes are on the crystal's structure and ground state.", "A partly filled 5f shell has several states in r²SCAN, and a calculation can end in one that is up to 0.1 eV per atom above the lowest, with another gap and another ranking of the magnetic orders. In our tests, r²SCAN's volumes for metals with moments on plutonium ran from 6% too small to 10% too large.", "The ground state's moments on plutonium are the spins alone, without the orbital moments that spin–orbit coupling brings. The real moments on plutonium, and their order, may be quite different, and in many such metals they vanish.", "DFT can miss strong correlation in the 5f bands of plutonium, so the real states at the Fermi level may be quite different.", "r²SCAN+rVV10 can give a metal moments that are too large, or that the real one lacks, and can choose the wrong order."], "values": {"filled_shells": {"Tl 6s": {"electrons_per_atom": 1.9, "centre_eV": -4.55, "lower_mark_eV": -6.0, "upper_mark_eV": -0.7}, "Tl 6p": {"electrons_per_atom": 1.1, "centre_eV": null, "lower_mark_eV": null, "upper_mark_eV": -1.0}, "Pu 6d": {"electrons_per_atom": 2.3, "centre_eV": null, "lower_mark_eV": null, "upper_mark_eV": -0.8}, "Pu 5f": {"electrons_per_atom": 5.2, "centre_eV": -1.33, "lower_mark_eV": -2.0, "upper_mark_eV": -0.4}, "Te 5s": {"electrons_per_atom": 1.6, "centre_eV": -10.42, "lower_mark_eV": -11.3, "upper_mark_eV": -8.5}, "Te 5p": {"electrons_per_atom": 4.2, "centre_eV": -1.84, "lower_mark_eV": -4.0, "upper_mark_eV": -0.6}}, "states_at_the_fermi_level_per_eV_per_atom": 0.61, "mean_states_per_eV_per_atom_in_ranges_from_the_fermi_level": {"−1.5 to 0 eV": 1.12, "−0.3 to 0 eV": 0.6, "0 to 0.3 eV": 0.72, "0 to 1.5 eV": 0.34}, "shares_at_the_fermi_level_percent": {"Pu 5f": 63, "Te 5p": 20, "Tl 6s": 9, "Pu 6d": 5, "Tl 6p": 2, "the rest": 1}, "states_at_the_fermi_level_per_eV_per_atom_of_its_element": {"Tl 6s": 0.16, "Tl 6p": 0.032, "Pu 6d": 0.17, "Pu 5f": 2.32, "Te 5s": 0.004, "Te 5p": 0.25}}, "structure": {"cell": {"a": 7.841, "b": 13.765, "c": 8.216, "beta": 107.93}, "sites": [["Tl", "2a", 0, 0, 0], ["Tl", "2d", 0, 0.5, 0.5], ["Tl", "4g", 0, 0.3454, 0], ["Pu", "4h", 0, 0.1709, 0.5], ["Te", "4i", 0.2104, 0, 0.712], ["Te", "8j", 0.2428, 0.1801, 0.2698]], "relaxed_in": "r²SCAN+rVV10", "starting_structure": "a calculated one from the Alexandria database"}, "ground_state": {"method": "r²SCAN+rVV10", "program": "our DFT code", "energy_above_hull_meV_per_atom": 45, "magnetic_order": "antiferromagnetic"}, "notes_on_the_results": {"notes": ["Part of Tl 6p lies far down, among the s bands, which pull its lower mark down to −10.5 eV, and can pull its centre too, which comes out at −3.45 eV, so neither is given as a value.", "Part of Pu 6d lies far down, among the s bands, which pull its lower mark down to −10.4 eV, and can pull its centre too, which comes out at −3.41 eV, so neither is given as a value.", "Within 1.5 eV of the Fermi level the density of states, per eV and atom and averaged over about 0.1 eV, is highest (2.05) at −1.45 eV. It stays above half of that from −2.43 to −0.83 eV, which reaches beyond those 1.5 eV. Within 1.5 eV of the Fermi level it is lowest (0.000) at the upper end of that range."]}, "run_times": {"this_property": ["Our DFT code, r²SCAN+rVV10 single point with density of states (24 atoms, 108 k-points, 500-point k-mesh for the density of states, spin-polarised): 21 min on 32 vCPUs (Intel Xeon)."]}}